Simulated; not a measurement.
{"formula": "Ca2MnNi4As3", "space_group": "P-4m2", "property": "altermagnetism and spin splitting", "method": {"name": "r²SCAN", "program": "dft", "known_error": "Its classing of a given order agreed with a second analysis for all 137 antiferromagnets in our tests, so it is as sure as the calculated order and structure."}, "notes": ["In the calculated order, spins are opposed in all of the Mn–Mn pairs at 4.03 Å and in none at 5.70 Å. The real crystal's pattern can be another.", "The remaining notes are on the crystal's structure and ground state.", "r²SCAN can give a metal moments that are too large, or that the real one lacks, and can choose the wrong order."], "structure": {"cell": {"a": 4.033, "c": 9.805}, "sites": [["Ca", "2g", 0, 0.5, 0.2575], ["Mn", "1a", 0, 0, 0], ["Ni", "1c", 0.5, 0.5, 0.5], ["Ni", "1d", 0, 0, 0.5], ["Ni", "2g", 0, 0.5, 0.8682], ["As", "1b", 0.5, 0.5, 0], ["As", "2g", 0, 0.5, 0.631]], "relaxed_in": "r²SCAN", "starting_structure": "a calculated one from the Alexandria database"}, "values": {"is_altermagnet": false, "largest_spin_moment_within_a_sphere_μB": 3.71}, "ground_state": {"method": "r²SCAN", "program": "dft", "energy_above_hull_meV_per_atom": 57, "magnetic_order": "antiferromagnetic"}, "notes_on_the_results": {"notes": ["It isn't an altermagnet, since a translation takes one spin's atoms to the other's, which makes the two spins' bands the same at every k-point. None of the orders that were searched is one."]}}